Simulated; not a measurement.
{"formula": "LiBeSb", "space_group": "P6_3mc", "property": "Pockels effect", "method": {"name": "r²SCAN perturbation theory for χ⁽²⁾, the Raman tensors, the Born charges and the vibrations at Γ, in a clamped cell at 0 K and at low optical frequency", "program": "The DFT code, with our own scripts for combining those by Veithen, Gonze and Ghosez's formula", "known_error": "In our tests on three crystals whose gaps in r²SCAN are under 1.5 eV, CdSe's r was 0.9 times the measured one, GaAs's 1.4 times, and CuCl's had the wrong sign."}, "notes": ["r is in Voigt's notation, with x along a and z along c. Symmetry gives the entries that aren't listed, and all change sign in the inverted crystal.", "Each largest value is over all polarisations of the light and directions of the field. The field's sense, which isn't given, is the one that makes r positive, and its parts' signs follow that.", "A field E changes the refractive index n by −n³rE/2.", "The values leave out spin–orbit coupling.", "The remaining notes are on the crystal's structure and ground state.", "A real form can lie above another if it is made at high pressure or temperature. DFT can also misrank two forms, as r²SCAN puts rutile above anatase, and hcp Co above bcc.", "With spin–orbit coupling a gap in r²SCAN is usually too narrow, so it needn't be nearer the real one than the gap without."], "caution": "The crystal's structure or ground state is in some doubt; see the notes after the results.", "values": {"largest_r_pm_per_V": 3.24, "largest_n3r_pm_per_V": 140, "largest_n3r_over_the_permittivity_along_the_field_pm_per_V": 7.8, "of_the_largest_r": {"light_polarised": "along c", "field": "along c", "electrons_part_pm_per_V": 3.59, "ions_part_pm_per_V": -0.35, "clamped_permittivity_along_the_field": 17.9, "vibrations_that_give_most": [{"frequency_cm-1": 375, "part_pm_per_V": -0.79, "kinetic_energy": "93% on Be"}, {"frequency_cm-1": 221, "part_pm_per_V": 0.44, "kinetic_energy": "95% on Li"}]}, "r_pm_per_V": {"r33": 3.24, "r51": 0.9, "r13": 0.45}, "electrons_parts_pm_per_V": {"r33": 3.59, "r51": 0.68, "r13": 0.73}, "ions_parts_pm_per_V": {"r33": -0.35, "r51": 0.23, "r13": -0.28}, "refractive_indices_for_light_polarised": {"across c": 3.382, "along c": 3.507}}, "structure": {"cell": {"a": 4.162, "c": 6.768}, "sites": [["Li", "2a", 0, 0, 0], ["Be", "2b", "1/3", "2/3", 0.1484], ["Sb", "2b", "1/3", "2/3", 0.7649]], "relaxed_in": "r²SCAN", "starting_structure": "a measured one from the Crystallography Open Database"}, "ground_state": {"method": "r²SCAN", "program": "dft", "energy_above_hull_meV_per_atom": 15, "magnetic_order": "none"}, "notes_on_the_results": {"notes": ["The electrons' response keeps r²SCAN's own gap, which is about 1.1 eV on its k-mesh, though a mesh can miss the band edges. The cell is clamped, as above its acoustic resonances, so the part that a piezoelectric strain adds is left out.", "The product n³r is largest for about the same light and field as r.", "The ratio of n³r to the clamped permittivity along the field is largest for about the same light and field as r.", "The remaining notes are on the crystal's structure and ground state.", "The crystal lies 15 meV per atom above another structure of this formula, one from the Materials Project in space group F-43m.", "Without spin–orbit coupling, a narrow gap in r²SCAN of a compound of Sb, Te, Hg or Tl can be too wide as well as too narrow."]}, "run_times": {"this_property": ["r²SCAN DFPT Raman tensors and χ⁽²⁾ with their ground state (6 atoms, 144 k-points, 1,352-point k-mesh for the density and further k-points of its own for the field's response): 2.3 min on 16 vCPUs (AMD EPYC).", "r²SCAN DFPT Γ-point phonons, permittivity and Born charges with their ground state (6 atoms, 320 k-points, 847-point k-mesh for the density and further k-points of its own for the field's response): 16 s on 16 vCPUs (AMD EPYC).", "Together these used 41 vCPU-minutes."]}}